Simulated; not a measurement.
{"formula": "Sr2SmSbO6", "space_group": "P2_1/c", "property": "doping limits", "method": {"name": "r²SCAN supercells of the charged native defects, at one k-point, corrected for their size, and set against HSE06's band edges", "program": "VASP 6.6.1, with our DFT code for the band edges and the permittivity, and pydefect 0.10.1 for the correction", "known_error": "Where two crystals' limits differed by 0.75 eV or more, the one with the lower value had reached the higher measured carrier density in 26 of 26 p-type pairs, mostly against three oxides, and 36 of 47 n-type ones, and in wide gaps the limits can be too hopeful by 0.7 eV or more."}, "notes": ["The limits are from vacancies of Sr, Sm, Sb and O; interstitial Sr, Sm, Sb and O; the antisites O on Sr, O on Sm, O on Sb, Sr on O, Sm on O, Sm on Sr, Sb on O, Sb on Sr, Sb on Sm, Sr on Sm, Sr on Sb and Sm on Sb. Net charges are in brackets, with any spin. With its electrons paired, each is taken at its usual charges, or, if it has none, at growing charges of both signs, up to one that is too great for it, and beyond 4 only as far as its ions' full charges lead. Unpaired electrons are tried where one of those states has a level for them. A listed state needn't be the defect's stable one anywhere in the gap, and at a high charge may include carriers that the host traps beside it. The supercell has 80 atoms, and its images lie 11.7 Å apart. There, at one mean-value k-point, away from Γ, VASP relaxed 167 defect structures with PBEsol, and then, with r²SCAN, each defect's best at each charge that it held. A relaxation stops, often at its first step in the second functional, once it is predicted to gain under 4 meV more in the first or 8 meV in the second, and that gain is counted. One that runs out of steps may have up to 50 meV left. The size correction (after Kumagai and Oba) uses a static permittivity of 15.8 to 18.6 by axis.", "A limit is the Fermi level at which the first of these native defects costs nothing, and says nothing of whether a dopant dissolves or is shallow.", "The remaining notes are on the crystal's structure and ground state.", "Sm is calculated as trivalent, with its 4f electrons held in the core, so their moment and levels are left out. Its PAW file is pslibrary's, regenerated with an added f projector that was set by agreement with VASP.", "Sm's empty 4f level may really lie below the conduction band, and narrow the gap.", "The gap in r²SCAN is usually too narrow, unless a real 4f level lies inside it.", "The ground state's values with spin–orbit coupling are our DFT code's without it, plus the changes that VASP finds in r²SCAN, since our DFT code can't add it with our PAW files that hold 4f electrons in the core."], "caution": "Some of these results are doubtful; see the notes after them.", "values": {"host_band_gap_eV": 5.63, "p_type_limit_above_valence_band_eV": 1.23, "n_type_limit_below_conduction_band_eV": 1.78, "growth_for_these_limits": "the best for each doping"}, "structure": {"cell": {"a": 5.859, "b": 5.948, "c": 10.159, "beta": 124.89}, "sites": [["Sr", "4e", 0.2602, 0.0388, 0.7503], ["Sm", "2a", 0, 0, 0], ["Sb", "2d", 0.5, 0, 0.5], ["O", "4e", 0.1845, 0.0268, 0.2691], ["O", "4e", 0.2714, 0.6933, 0.0429], ["O", "4e", 0.3582, 0.2276, 0.0473]], "relaxed_in": "r²SCAN", "starting_structure": "a calculated one from the Materials Project"}, "ground_state": {"method": "r²SCAN", "program": "our DFT code", "energy_above_hull_meV_per_atom": 0, "magnetic_order_without_4f_moments": "none"}, "notes_on_the_results": {"notes": ["Aligned by the mean electrostatic potential, HSE06's valence-band top lies 0.80 eV below r²SCAN's, and its conduction-band bottom 0.21 eV above r²SCAN's, whose gap is 4.61 eV with the supercell's settings. These values leave out spin–orbit coupling, which hardly changes the ground state's gap. The 4f electrons of Sm are held in the core, so any band edge, level or trapping that they would bring is left out. The chemical potentials are bounded by the crystal's competing phases, calculated in our DFT code with r²SCAN at 0 K, and by O₂ at 1000 K and 1 bar, with free energies from CODATA and the NIST-JANAF tables. Any lower form of its own formula is ignored.", "p-type limit: 1.23 eV, counted from the valence-band top into the gap. With the Fermi level there, Sm on Sr (+) and Sb on Sm (2+) cost nothing. This is in the growth that favours p-type doping most, with chemical potentials, counted from the elements at 0 K, of −4.85 eV for Sr, −7.91 eV for Sm, −4.67 eV for Sb and −1.10 eV for O, in equilibrium with O₂ gas at 1000 K and 1 bar and solid SrO from the Materials Project.", "In that growth, with the Fermi level at the valence-band top, the formation energies, in the order in which the donors would pin it, are −1.23 eV for Sm on Sr (+), −2.46 eV for Sb on Sm (2+), −1.92 eV for the O vacancy (2+), −1.27 eV for Sb on Sr (3+), −2.05 eV for Sb on O (7+), −0.83 eV for interstitial Sb (5+), −0.34 eV for Sr on O (4+), −0.42 eV for Sb on O (6+, spin 1/2), 0.34 eV for interstitial Sm (3+), 0.62 eV for Sb on O (5+), 1.01 eV for interstitial Sb (4+, spin 1/2), 0.91 eV for interstitial Sr (2+), 1.82 eV for Sm on O (4+, spin 1/2), 0.92 eV for Sb on Sr (2+, spin 1/2), 2.17 eV for interstitial Sb (3+), 2.98 eV for Sb on O (4+, spin 1/2), 2.28 eV for Sr on O (3+, spin 1/2), 0.80 eV for Sb on Sm (+, spin 1/2), 0.88 eV for the O vacancy (+, spin 1/2), 3.68 eV for Sm on O (3+), 4.48 eV for Sb on O (3+), 4.42 eV for O on Sm (2+, spin 3/2), 2.27 eV for Sb on Sr (+), 4.62 eV for Sr on O (2+), 4.65 eV for interstitial Sm (2+, spin 1/2), 5.95 eV for interstitial Sb (2+, spin 1/2), 11.14 eV for O on Sb (3+), 7.64 eV for Sm on O (2+, spin 1/2), 7.86 eV for Sb on O (2+, spin 1/2), 5.40 eV for O on Sm (+, spin 1), 5.56 eV for interstitial Sr (+, spin 1/2), 5.63 eV for O on Sr (+, spin 1/2), 8.19 eV for O on Sb (+, spin 1), 8.81 eV for Sr on O (+, spin 1/2), 10.14 eV for Sb on O (+) and 11.92 eV for Sm on O (+). Where a defect costs more at a greater charge, by these energies it never takes that charge with the Fermi level in the gap. For Sm on O (5+), a lower form of Sm on O (4+, spin 1/2), a lower form of Sb on O (5+) and a lower form of Sb on O (7+) there is only a rough estimate from PBEsol, by which each would pin the Fermi level later. Sm on Sr (+) has 8 O at 2.38 to 2.89 Å, where Sr had 8 O at 2.53 to 2.97 Å.", "n-type limit: 1.78 eV, counted from the conduction-band bottom into the gap. With the Fermi level there, Sr on Sm (−) costs nothing. This is in the growth that favours n-type doping most, with chemical potentials, counted from the elements at 0 K, of −3.52 eV for Sr, −5.15 eV for Sm, 0.00 eV for Sb and −2.78 eV for O, in equilibrium with elemental Sb, solid Sm₃SbO₇ from the Materials Project and solid Sm₂O₃ from the Materials Project.", "In that growth, with the Fermi level at the conduction-band bottom, the formation energies, in the order in which the acceptors would pin it, are −1.78 eV for Sr on Sm (−), −4.59 eV for the Sm vacancy (3−), −2.91 eV for the Sr vacancy (2−), −2.12 eV for Sm on Sb (2−), −3.48 eV for O on Sr (4−), −2.09 eV for Sr on Sb (3−), −3.47 eV for the Sb vacancy (5−), −1.12 eV for interstitial O (2−), −1.04 eV for O on Sr (3−, spin 1/2), −0.61 eV for O on Sm (3−), −0.37 eV for the Sm vacancy (2−, spin 1/2), −0.21 eV for the Sb vacancy (4−, spin 1/2), 0.01 eV for O on Sb (5−), 0.74 eV for O on Sr (2−), 2.82 eV for O on Sb (4−, spin 1/2), 1.58 eV for Sr on Sb (2−, spin 1/2), 3.14 eV for Sb on O (3−), 2.65 eV for O on Sm (2−, spin 1/2), 1.59 eV for interstitial O (−, spin 1/2), 5.49 eV for O on Sb (3−), 2.02 eV for Sm on Sb (−, spin 1/2), 4.18 eV for Sb on O (2−, spin 1/2), 2.35 eV for the Sr vacancy (−, spin 1/2), 8.43 eV for Sm on O (3−), 6.93 eV for Sr on O (2−), 8.46 eV for O on Sb (2−, spin 1/2), 4.28 eV for Sb on O (−), 8.95 eV for Sm on O (2−, spin 1/2), 4.90 eV for O on Sr (−, spin 1/2), 6.67 eV for O on Sm (−, spin 1) and 12.12 eV for O on Sb (−, spin 1). For O on Sm (5−), O on Sb (7−), Sr on O (4−) and Sm on O (−) there is only a rough estimate from PBEsol, by which each would pin the Fermi level later. Sr on Sm (−) has 6 O at 2.38 to 2.40 Å, where Sm had 6 O at 2.30 Å.", "HSE06 often falls short in a gap this wide. DD-RSH-CAM, a hybrid whose exact exchange follows the crystal's screening in r²SCAN, puts the band edges 7.2 eV apart, by our DFT code and without spin–orbit coupling. In oxides that is often 0.5 eV or more too wide. With its edges in place of HSE06's, the same defects would give a p-type limit of 2.31 eV and an n-type limit of 2.23 eV. In our tests on four oxides and nitrides, published n-type limits lay within about 0.2 eV of DD-RSH-CAM's, and three p-type ones between the two hybrids'.", "O on Sr (2+), O on Sm (3+) and O on Sb (2+) are left out, since each doesn't hold that charge here, and takes electrons from the valence band or from distant atoms. Sr on O (−) is left out, since it doesn't hold that charge here, and gives electrons to the conduction band or to distant atoms. Whether a defect holds a charge was tested only in PBEsol or r²SCAN, so a state that is left out might be held with the Fermi level between r²SCAN's band edge and HSE06's. A hole or an electron in a wide orbital that is made of a band's own states is taken to move with that band's edge from r²SCAN to HSE06. The formation energies above include that change, which is 0.80 eV for O on Sr (+, spin 1/2), 3.21 eV for O on Sb (3+) and 0.80 eV for the Sr vacancy (−, spin 1/2).", "The remaining notes are on the crystal's structure and ground state.", "Learned potentials relaxed some other structures of this formula and put them higher, and DFT didn't calculate them, so one may still be lower."]}, "run_times": {"this_property": ["Our DFT code, r²SCAN single point (20 atoms, 36 k-points): 9 s on 4 vCPUs (Intel Xeon).", "Our DFT code, HSE06 single point with band energies (20 atoms, 24 k-points, bands at 3 k-points): 2.2 min on 16 vCPUs (Intel Xeon).", "Our DFT code, r²SCAN single point with band energies (20 atoms, 64 k-points, bands at 4 k-points): 31 s on 4 vCPUs (Intel Xeon).", "Our DFT code, r²SCAN DFPT Γ-point phonons, permittivity and Born charges with their ground state (20 atoms, 36 k-points, 144-point k-mesh for the field's response in a reduced basis): 7.5 min on 16 vCPUs (AMD EPYC).", "pydefect, finite-size charge corrections, 241 runs: 1 to 4 s each on 4 vCPUs, summing to 8.9 min.", "Our DFT code, r²SCAN DFPT permittivity and Born charges with their ground state (20 atoms, 36 k-points, 144-point k-mesh for the field's response in a reduced basis): 8.5 min on 4 vCPUs (AMD EPYC).", "Our DFT code, RPA@r²SCAN dielectric matrix at one q-point with its ground state (20 atoms, 2 k-points, 1,211 empty bands, 150 eV screening cutoff): 32 s on 16 vCPUs (AMD EPYC).", "Our DFT code, DD-RSH-CAM single point (20 atoms, 24 k-points): 74 s on 16 vCPUs (AMD EPYC).", "Our DFT code, DD-RSH-CAM's screened stand-in single point with band energies (20 atoms, 24 k-points, bands at 3 k-points): 3.2 min on 16 vCPUs (Intel Xeon).", "Its runs, timed or not, include those on the perfect crystal, and any on an element, but not those behind its hull of competing phases."]}}